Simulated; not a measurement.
{"material": "amorphous SiO₂/largely crystalline HfO₂ with an oxide layer of Ag, at 10.9×10¹⁴ cations/cm²", "family": "thinner and thicker dipole layers between amorphous silica and largely crystalline hafnia", "design": {"dopant": "Ag", "codopant": null, "share": 50, "cations": 12}, "added_cations_1e14_per_cm2": {"Ag": 10.88}, "method": "Learned potentials made this structure. NEP89 quenched the two films, and PET-MAD relaxed them, and then, with every mass set to 25 u, melted the middle of the stack at 5000 K, held it at 3200 K for 4.5 ps, cooled it to 1400 K in 9 ps and then to 100 K, and relaxed it. r²SCAN at 500 eV (PAW, Γ point, dipole correction) then relaxed it for up to 12 steps, towards 0.12 eV/Å. Atoms tagged 0 stayed where the potentials put them, and those tagged 2 moved as one body. The undoped stacks' and crystalline oxides' values were calculated beforehand in the DFT code, with the same PAW files. A threshold shift is the vacuum step of a blank, which is the same stack with a layer of HfO₂, less this stack's. The blank's layer has as many cations as this one. What HSE06 adds to the blank is taken from a blank with eight. No cell was tested for whether bonds still join the silica to the hafnia.", "check_against_measurements": "At this dose the method failed its check. With La, Al and Y, mean shifts from the blank were 0.37 V off, where predicting no shift gives 0.29, though the three came out in the measured order. From the stack with no layer, which wasn't the check's zero, they were 0.20 V off. The measured values were interpolated or scaled from other doses, and the other elements and quantities are unchecked at this one. No measured shift was compared for Ag.", "limits": "There is no silicon channel, gate metal or fixed charge, and the layer was put at the interface by hand. The potentials have no explicit long-range electrostatics. PET-MAD's energies favour large dipoles more than r²SCAN's do, so it probably exaggerates differences between layers. The slab's free faces can set its gap. The melt's height is fixed by an assumed volume for each oxide, which the added thickness mostly repeats.", "note": "This is one small glass. Its step scatters from glass to glass by 0.6 to 1.2 V, depending on the layer, so only the mean of many is a prediction. A state's shares are as the DFT code divides it among the atoms, and another division would give other shares.", "zero_of_the_shifts": "The blank only adds HfO₂ to HfO₂, which should shift nothing, yet its vacuum step lies 0.41 ± 0.05 V from that of the stack with no layer, for an unknown cause. So the zero of these shifts is unsure by about that much, and those from the blank were mostly more negative than the measured ones.", "threshold_shift_of_all_cells_V": {"mean": -1.134, "standard_error": 0.082, "cells": 111, "mean_from_the_stack_with_no_layer": -0.73}, "left_out_of_the_mean_because": "the gap was under 0.2 eV", "r2SCAN": {"vacuum_step_hafnia_less_silica_eV": -0.436, "slab_gap_eV": 0.172, "highest_filled_state_shares": {"O": 0.45, "Si": 0.0, "Hf": 0.03, "Ag": 0.51}, "lowest_empty_state_shares": {"O": 0.31, "Si": 0.01, "Hf": 0.02, "Ag": 0.66}, "threshold_shift_V": -1.374, "largest_force_left_eV_per_angstrom": 0.889, "dopants": {"Ag": {"effective_coordination_number": 2.29, "oxygen_bond_angstrom": 2.223, "share_of_its_oxygens_on_Si": 0.5, "share_of_its_oxygens_on_Hf": 0.65}}, "Si_O_Si_bridges": 42, "oxygens_on_one_Si": 11, "O_O_bonds": 0}, "structure_from_the_learned_potentials": {"cell_angstrom": [10.5, 10.5, 30.0], "elements": "O Si Si Si O O O Si O O O Si Si O Si O Si Si Si O Si O O Si O O O Si Si O O O O O Si O O Si O O Si O O O O Si O O Si O O O O Si O Si O O O Si Si O O Si O O O O O O O O Hf O O Hf O O O O Hf O O Hf Hf O Hf O O O Hf O Hf O O O O O Hf O Hf O O O Hf O O Hf O O Hf Hf O O Hf O O O O Hf Hf O O O O Hf O Hf O O Hf O O O Hf O O O Hf O Hf O O Hf Ag Ag Ag Ag Ag Ag O Ag O Ag Ag O O Ag Ag O O Ag", "tags": "111000111110010001101110010110011100010110000011001010110000011100100001212122111212211222111112212121112212111121222211221111222212112222221121111111111111111111", "positions_angstrom": [[10.142, 1.14, 17.367], [4.716, 3.767, 11.568], [6.423, 7.339, 9.391], [1.159, 3.825, 6.216], [6.919, 7.622, 6.232], [6.469, 1.469, 6.453], [10.39, 4.293, 10.198], [9.623, 3.366, 11.261], [0.176, 0.799, 14.008], [9.753, 0.466, 10.436], [1.852, 5.788, 13.569], [8.874, 3.632, 6.542], [10.361, 4.846, 8.717], [3.305, 4.355, 15.312], [3.841, 4.795, 6.02], [1.033, 4.197, 7.803], [7.846, 0.888, 7.131], [8.253, 1.016, 10.229], [3.209, 9.332, 10.349], [4.77, 3.497, 5.621], [8.728, 0.371, 17.15], [1.738, 10.021, 10.65], [3.15, 9.778, 14.321], [8.081, 8.376, 7.116], [1.217, 0.791, 8.453], [8.813, 4.309, 12.3], [1.856, 8.238, 7.634], [2.528, 4.35, 13.899], [0.552, 10.412, 9.654], [8.982, 2.022, 6.835], [10.392, 9.069, 9.086], [7.936, 1.003, 15.894], [3.226, 7.757, 10.212], [7.748, 0.49, 18.52], [2.26, 1.358, 7.35], [3.602, 4.779, 7.619], [3.718, 9.927, 8.844], [1.083, 1.814, 13.184], [2.317, 4.683, 5.428], [8.429, 2.609, 10.441], [6.212, 1.401, 12.355], [7.567, 8.204, 8.675], [1.594, 2.268, 6.202], [10.159, 4.002, 5.59], [4.715, 6.122, 5.698], [6.066, 3.047, 6.504], [6.066, 4.568, 12.044], [7.2, 0.5, 11.385], [0.318, 7.854, 8.109], [0.245, 6.421, 8.883], [2.57, 1.278, 12.749], [8.157, 9.908, 6.575], [7.125, 2.471, 13.187], [4.162, 3.597, 8.562], [0.242, 2.414, 11.894], [7.335, 4.099, 12.987], [7.372, 3.883, 5.98], [3.384, 2.216, 8.163], [7.768, 0.681, 8.716], [3.17, 9.232, 7.467], [5.41, 7.195, 6.708], [4.13, 4.117, 10.088], [6.375, 7.24, 10.908], [3.673, 0.11, 13.06], [5.585, 6.609, 8.223], [2.811, 0.039, 6.574], [4.034, 9.851, 11.653], [9.612, 7.793, 6.988], [8.996, 4.578, 7.864], [4.389, 8.449, 6.776], [5.712, 3.369, 8.076], [3.561, 4.018, 12.66], [4.279, 0.008, 24.144], [4.017, 5.583, 20.086], [5.751, 0.01, 22.759], [3.163, 10.193, 20.264], [2.986, 8.766, 24.516], [8.271, 7.008, 22.564], [2.649, 1.601, 16.114], [7.168, 8.814, 20.985], [2.699, 10.152, 16.311], [8.274, 3.509, 22.566], [9.297, 8.433, 19.501], [4.279, 3.509, 24.146], [6.863, 5.262, 23.05], [6.792, 6.77, 18.843], [5.734, 5.066, 19.222], [5.746, 7.01, 22.756], [0.18, 1.759, 24.567], [0.179, 8.76, 24.569], [3.576, 3.123, 16.916], [4.748, 4.917, 17.445], [0.8, 1.578, 18.969], [7.418, 1.719, 20.833], [1.715, 5.199, 20.969], [3.025, 0.01, 22.558], [5.427, 8.758, 24.572], [5.214, 2.088, 17.296], [9.531, 3.509, 24.147], [3.947, 8.412, 19.767], [1.612, 5.264, 23.045], [2.081, 1.796, 20.78], [1.518, 7.077, 18.65], [9.813, 6.441, 16.783], [1.616, 1.761, 23.043], [0.495, 7.012, 22.754], [4.433, 9.441, 16.787], [6.866, 1.759, 23.052], [2.308, 3.238, 18.497], [1.215, 8.786, 16.398], [8.083, 7.053, 20.37], [8.53, 3.76, 20.432], [5.751, 3.51, 22.759], [7.234, 3.631, 18.886], [1.615, 8.762, 23.042], [0.5, 0.011, 22.753], [0.177, 5.261, 24.569], [5.424, 5.26, 24.572], [8.998, 9.285, 16.93], [2.95, 3.69, 20.425], [9.529, 7.01, 24.146], [8.277, 0.003, 22.566], [6.937, 5.231, 20.972], [4.848, 3.224, 19.895], [2.231, 0.092, 18.502], [6.071, 1.795, 19.09], [3.023, 3.512, 22.562], [9.534, 0.007, 24.145], [8.237, 5.262, 24.52], [8.24, 1.762, 24.521], [10.407, 7.983, 17.775], [2.983, 5.265, 24.516], [10.11, 3.138, 19.421], [10.212, 0.475, 20.163], [6.864, 8.76, 23.049], [3.019, 7.019, 22.56], [0.498, 3.512, 22.754], [2.987, 1.762, 24.515], [4.276, 7.011, 24.144], [5.427, 1.759, 24.572], [2.576, 7.06, 20.344], [1.739, 8.801, 20.994], [8.237, 8.759, 24.522], [8.411, 10.353, 20.413], [2.524, 6.763, 11.847], [7.185, 8.319, 15.608], [5.527, 8.202, 17.991], [1.48, 7.334, 14.915], [5.948, 0.218, 15.985], [6.1, 5.064, 15.865], [9.371, 5.556, 20.23], [7.408, 7.867, 12.822], [5.239, 0.633, 13.414], [9.059, 6.649, 14.662], [9.321, 9.515, 14.211], [5.187, 2.222, 11.401], [1.357, 3.219, 14.006], [9.416, 2.504, 15.078], [3.086, 6.431, 17.216], [4.933, 0.476, 19.924], [7.488, 4.906, 14.358], [10.149, 4.741, 17.965]]}, "structure_after_r2SCAN": {"cell_angstrom": [10.5, 10.5, 30.0], "elements": "O Si Si Si O O O Si O O O Si Si O Si O Si Si Si O Si O O Si O O O Si Si O O O O O Si O O Si O O Si O O O O Si O O Si O O O O Si O Si O O O Si Si O O Si O O O O O O O O Hf O O Hf O O O O Hf O O Hf Hf O Hf O O O Hf O Hf O O O O O Hf O Hf O O O Hf O O Hf O O Hf Hf O O Hf O O O O Hf Hf O O O O Hf O Hf O O Hf O O O Hf O O O Hf O Hf O O Hf Ag Ag Ag Ag Ag Ag O Ag O Ag Ag O O Ag Ag O O Ag", "tags": "111000111110010001101110010110011100010110000011001010110000011100100001212122111212211222111112212121112212111121222211221111222212112222221121111111111111111111", "positions_angstrom": [[10.533, 0.849, 17.178], [4.804, 3.733, 11.485], [6.442, 7.318, 9.39], [1.159, 3.825, 6.216], [6.919, 7.622, 6.232], [6.469, 1.469, 6.453], [10.457, 4.305, 10.196], [9.749, 3.318, 11.235], [0.369, 0.683, 13.889], [9.795, 0.453, 10.438], [1.878, 5.638, 13.445], [8.874, 3.632, 6.542], [10.361, 4.846, 8.717], [3.417, 4.311, 15.27], [3.841, 4.795, 6.02], [1.033, 4.197, 7.803], [7.846, 0.888, 7.131], [8.309, 1.018, 10.21], [3.245, 9.304, 10.321], [4.77, 3.497, 5.621], [9.092, 0.134, 16.906], [1.771, 9.973, 10.645], [3.302, 9.627, 14.161], [8.081, 8.376, 7.116], [1.217, 0.791, 8.453], [8.946, 4.243, 12.305], [1.856, 8.238, 7.634], [2.648, 4.273, 13.843], [0.587, 10.394, 9.654], [8.982, 2.022, 6.835], [10.392, 9.069, 9.086], [8.352, 0.82, 15.647], [3.268, 7.731, 10.157], [8.132, 0.234, 18.266], [2.26, 1.358, 7.35], [3.602, 4.779, 7.619], [3.718, 9.927, 8.844], [1.239, 1.721, 13.085], [2.317, 4.683, 5.428], [8.53, 2.61, 10.409], [6.284, 1.437, 12.327], [7.567, 8.204, 8.675], [1.594, 2.268, 6.202], [10.159, 4.002, 5.59], [4.715, 6.122, 5.698], [6.066, 3.047, 6.504], [6.2, 4.536, 11.759], [7.296, 0.537, 11.403], [0.318, 7.854, 8.109], [0.245, 6.421, 8.883], [2.734, 1.233, 12.643], [8.157, 9.908, 6.575], [7.098, 2.581, 13.171], [4.162, 3.597, 8.562], [0.402, 2.383, 11.821], [7.395, 4.153, 12.802], [7.372, 3.883, 5.98], [3.384, 2.216, 8.163], [7.768, 0.681, 8.716], [3.17, 9.232, 7.467], [5.41, 7.195, 6.708], [4.091, 4.1, 10.083], [6.444, 7.217, 10.907], [3.811, 0.05, 12.964], [5.585, 6.609, 8.223], [2.811, 0.039, 6.574], [4.162, 9.818, 11.552], [9.612, 7.793, 6.988], [8.996, 4.578, 7.864], [4.389, 8.449, 6.776], [5.712, 3.369, 8.076], [3.77, 3.976, 12.688], [4.711, -0.212, 23.894], [4.433, 5.362, 19.844], [6.183, -0.211, 22.509], [3.592, 9.985, 20.08], [3.418, 8.546, 24.266], [8.704, 6.788, 22.314], [3.006, 1.458, 15.875], [7.582, 8.59, 20.723], [3.06, 10.022, 16.199], [8.707, 3.288, 22.316], [9.681, 8.225, 19.212], [4.711, 3.289, 23.896], [7.295, 5.042, 22.8], [7.186, 6.562, 18.578], [6.148, 4.853, 18.97], [6.178, 6.79, 22.506], [0.612, 1.538, 24.317], [0.612, 8.54, 24.319], [3.973, 2.919, 16.743], [5.158, 4.678, 17.201], [1.201, 1.356, 18.803], [7.833, 1.506, 20.563], [2.124, 4.98, 20.706], [3.458, -0.21, 22.308], [5.859, 8.538, 24.322], [5.595, 1.795, 17.021], [9.963, 3.288, 23.897], [4.346, 8.201, 19.528], [2.045, 5.043, 22.795], [2.482, 1.57, 20.545], [1.885, 6.85, 18.406], [10.107, 6.227, 16.54], [2.048, 1.541, 22.793], [0.927, 6.792, 22.504], [4.85, 9.302, 16.478], [7.298, 1.539, 22.802], [2.701, 3.017, 18.29], [1.546, 8.704, 16.25], [8.485, 6.831, 20.117], [8.918, 3.54, 20.181], [6.183, 3.29, 22.509], [7.636, 3.401, 18.626], [2.047, 8.541, 22.792], [0.932, -0.21, 22.503], [0.61, 5.04, 24.319], [5.856, 5.04, 24.322], [9.353, 9.046, 16.612], [3.377, 3.488, 20.201], [9.961, 6.79, 23.896], [8.709, -0.217, 22.316], [7.36, 5.016, 20.706], [5.243, 3.0, 19.591], [2.668, -0.084, 18.294], [6.475, 1.574, 18.829], [3.456, 3.291, 22.312], [9.966, -0.213, 23.895], [8.67, 5.042, 24.27], [8.672, 1.541, 24.271], [10.782, 7.756, 17.545], [3.416, 5.045, 24.266], [10.485, 2.905, 19.147], [10.618, 0.225, 19.942], [7.297, 8.539, 22.799], [3.452, 6.799, 22.31], [0.931, 3.292, 22.504], [3.42, 1.542, 24.265], [4.708, 6.791, 23.894], [5.86, 1.539, 24.322], [2.985, 6.835, 20.109], [2.154, 8.581, 20.736], [8.67, 8.539, 24.272], [8.803, 10.139, 20.187], [2.556, 6.67, 11.741], [7.556, 7.91, 15.707], [5.829, 8.019, 17.819], [1.719, 7.405, 14.584], [6.43, -0.052, 15.736], [6.254, 5.246, 15.591], [9.764, 5.332, 19.866], [7.485, 7.67, 12.862], [5.343, 0.619, 13.367], [9.507, 6.291, 14.414], [9.714, 9.34, 14.17], [5.261, 2.187, 11.32], [1.522, 3.098, 13.958], [10.199, 2.465, 15.492], [3.06, 5.993, 16.812], [5.358, 0.247, 19.678], [7.458, 5.237, 13.959], [10.57, 4.508, 17.682]]}, "run_times": ["melt and quench of 2 cells with the learned potential PET-MAD, 64 runs (162 atoms): 2,714 to 6,648 s each on 4 vCPUs (AMD EPYC, Intel Xeon).", "r²SCAN relaxation, 126 runs (162 atoms): 126 to 1,139 s each on 16 vCPUs (AMD EPYC, Intel Xeon).", "HSE06 single point, 3 runs (162 atoms): 479 to 527 s each on 16 vCPUs (AMD EPYC)."]}